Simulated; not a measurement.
{"formula": "EuCrPoO6", "space_group": "P-31c", "property": "orbital make-up of the electronic states", "method": {"name": "r²SCAN, with Löwdin's projections of the states", "program": "our DFT code", "known_error": "In our tests on 61 crystals, our DFT code and VASP agreed within 0.05 eV on a centre and 1 point on a share nine times in ten, but another choice of orbitals often changes a share by 10 to 60% of itself, and typically moves a centre by 0.1 eV, or by 0.3 for an early metal's d and 0.7 for a metal's p."}, "notes": ["Our DFT code projects the states on free atoms' orbitals, made orthogonal by Löwdin's method, and our own script averages over energy, so counts and shares are approximate.", "A shell's centre is the mean energy of the middle 80% of its filled states, over all its element's atoms, and its marks are the means around their 10% and 90% points. Its count includes its share of the bonds, so a formally empty shell has one too.", "What a shell has below the lowest energy that is counted, as in the 2s bands of N, O and F, is left out, so its count can be short.", "Energies are from the Fermi level, and states are counted down to −12 eV. A shell may have gaps between its marks, so its centre is a mean and needn't be a level. Weight in a distant band can pull a mark far out, and the centre too.", "Densities of states are of both spins, and are converged to about 5%, except beside narrow peaks and in dips. Those at the Fermi level are averaged over about 0.1 eV, so beside a steep edge they take in its tail.", "The rest of the states lies in shells that aren't named, such as most elements' outer s, or in no orbital, as between the atoms. Most metals' empty p shells aren't projected on, so their neighbours' counts and shares take in part of that weight.", "The d shell of Eu is wide enough to take in part of the neighbours' states, so its weight in the filled states and at the Fermi level can be too high.", "These states are calculated without spin–orbit coupling, which would split Eu 4f and Po 6p.", "The remaining notes are on the crystal's structure and ground state.", "Nearly all the compounds of Po from which the hull is built are copies of like elements' compounds, so a missing competing phase is likelier than usual.", "r²SCAN can make the volume of a compound of divalent Eu 5% too small. It also binds trivalent Eu too weakly, by about 0.6 eV for each Eu atom beyond its usual error, in our test against measurement.", "The ground state's band edges weren't searched for again with spin–orbit coupling, so its gap with that may be too wide. The ground state's two gaps alone don't show whether spin–orbit coupling has inverted the bands.", "r²SCAN can give a metal moments that are too large, or that the real one lacks, and can choose the wrong order."], "caution": "The crystal's structure or ground state is in some doubt; see the notes after the results.", "values": {"filled_shells": {"Eu 5d": {"electrons_per_atom": 1.0, "centre_eV": -3.84, "lower_mark_eV": -6.1, "upper_mark_eV": -1.8}, "Eu 4f": {"electrons_per_atom": 6.3, "centre_eV": -1.08, "lower_mark_eV": -2.0, "upper_mark_eV": -0.6}, "Cr 3d": {"electrons_per_atom": 4.0, "centre_eV": -2.54, "lower_mark_eV": -5.5, "upper_mark_eV": -0.2}, "Po 6p": {"electrons_per_atom": 1.3, "centre_eV": -5.81, "lower_mark_eV": -6.3, "upper_mark_eV": -3.7}, "O 2p": {"electrons_per_atom": 4.9, "centre_eV": -3.33, "lower_mark_eV": -5.7, "upper_mark_eV": -1.6}}, "states_at_the_fermi_level_per_eV_per_atom": 0.29, "mean_states_per_eV_per_atom_in_ranges_from_the_fermi_level": {"−1.5 to 0 eV": 0.62, "−0.3 to 0 eV": 0.41, "0 to 0.3 eV": 0.37, "0 to 1.5 eV": 0.22}, "shares_at_the_fermi_level_percent": {"Eu 4f": 58, "Cr 3d": 22, "O 2p": 17, "Eu 5d": 1, "the rest": 2}, "states_at_the_fermi_level_per_eV_per_atom_of_its_element": {"Eu 5d": 0.014, "Eu 4f": 1.5, "Cr 3d": 0.58, "Po 6p": 0.01, "O 2p": 0.074}}, "structure": {"cell": {"a": 5.27, "c": 10.056}, "sites": [["Eu", "2b", 0, 0, 0], ["Cr", "2c", "1/3", "2/3", 0.25], ["Po", "2d", "2/3", "1/3", 0.25], ["O", "12i", -0.0196, 0.354, 0.6407]], "relaxed_in": "r²SCAN", "starting_structure": "a guess, made by putting other elements into another crystal's structure, with its cell estimated from like compounds, by learned potentials and a fit to DFT's volumes"}, "ground_state": {"method": "r²SCAN", "program": "our DFT code", "energy_above_hull_meV_per_atom": 178, "magnetic_order": "antiferromagnetic"}, "notes_on_the_results": {"notes": ["Within 1.5 eV of the Fermi level the density of states, per eV and atom and averaged over about 0.1 eV, is highest (1.27) at −0.80 eV. It stays above half of that from −0.93 to −0.63 eV. Unaveraged, it is under 0.002, as in a gap or a very light band, from about +0.33 to +0.78 eV.", "The remaining notes are on the crystal's structure and ground state.", "Its Eu has a moment of about 6 μB, which marks it as trivalent, or nearly so. The real trivalent ion has no moment in its ground state, since its orbital moment, which is left out here, cancels its spin. r²SCAN also puts its one empty majority-spin 4f level at or just above the Fermi level, which closes any real gap or makes it far too narrow.", "In its magnetic order, a distortion strains the crystal by up to 0.5% and shifts atoms by up to 0.03 Å, which is averaged out in the structure that is given.", "r²SCAN puts europium's filled 4f states too high, which often closes a gap. In that functional the crystal's electrons nearly fill whole bands, so the real one may well be a semiconductor."]}, "run_times": {"this_property": ["Our DFT code, r²SCAN single point with density of states (36 atoms, 112 k-points, 637-point k-mesh for the density of states, spin-polarised): 3.7 min on 16 vCPUs (AMD EPYC)."]}}